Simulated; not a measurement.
{"formula": "Ti4Au2Ga5", "space_group": "P2/m", "property": "magnetic ground state among collinear orders", "method": {"name": "r²SCAN", "program": "dft", "known_error": "On metals with no moment on V to Ni or in an f shell in our tests, it told rightly whether a magnet has a net moment or is an antiferromagnet in 4 of 7, gave moments to 7 of 18 that have no magnetic order, and made weak magnets' moments several times too large. Its competing phases and elements may have used any of our builds. Put on one zero, their energies agreed within 0.13 meV per atom in nine of ten, but about one magnetic run in fifty ended in another state."}, "notes": ["The moments are spins alone, and a site's is that within a sphere whose radius is about 0.4 of its atom's shortest bond.", "A label such as Ti1 counts that element's sites, in the structure's order.", "The values with spin–orbit coupling rest on a further run, with no atom moved and the spins started along c. All the others leave it out."], "caution": "Some of these results are doubtful; see the notes after them.", "structure": {"cell": {"a": 6.882, "b": 2.859, "c": 9.095, "beta": 94.63}, "sites": [["Ti", "2m", 0.2051, 0, 0.5549], ["Ti", "2m", 0.3296, 0, 0.1006], ["Au", "2n", 0.4383, 0.5, 0.3556], ["Ga", "1b", 0, 0.5, 0], ["Ga", "2n", 0.0613, 0.5, 0.2985], ["Ga", "2n", 0.3076, 0.5, 0.8382]], "relaxed_in": "r²SCAN", "starting_structure": "a calculated one from the Alexandria database"}, "values": {"magnetic_order": "antiferromagnetic", "kind_of_order_is_decided_in_this_method": true, "net_moment_μB_per_formula_unit": 0.0, "site_moments_μB": {"Ti1": [0.13, -0.13], "Ti2": [0.54, -0.54]}, "with_spin_orbit": {"sizes_of_spin_moments_μB": {"Ti": {"from": 0.17, "to": 0.54}}}, "without_it_on_the_same_k_points": {"sizes_of_spin_moments_μB": {"Ti": {"from": 0.18, "to": 0.53}}}, "list_of_orders": [{"order": "the ground state's order (spins opposed in all of the Ti2–Ti2 pairs at 3.07 Å, 1/3 at 7.43 Å and all at 7.46 Å)", "energy_meV_per_magnetic_atom": -6.8}, {"order": "spins opposed in all of the Ti2–Ti2 pairs at 3.07 Å, 1/3 at 7.43 Å and none at 7.46 Å", "energy_meV_per_magnetic_atom": -1.8}, {"order": "no moments", "energy_meV_per_magnetic_atom": 0}]}, "ground_state": {"method": "r²SCAN", "program": "dft", "energy_above_hull_meV_per_atom": 48}, "notes_on_the_results": {"notes": ["By their coarse meshes of k-points, the list's energies can be several meV off.", "Spins are parallel out to 2.86 Å, and opposed in all of the Ti2–Ti2 pairs at 3.09 Å and in all at 4.21 Å. The spins form alternating (1 0 −1) layers, 2.6 to 3.1 Å apart. Only some starts reach its moments, and DFT often gives such a metal moments that the real one lacks, so this one's may not be real.", "This is the lowest state found from 19 collinear starts. The list's distances and energies, per magnetic atom, are from rougher runs with fewer k-points, on the structure relaxed from parallel spins. With the two compared states relaxed and with the full k-points, this state lies 8.6 meV per magnetic atom below the state without moments. The list leaves out further states, from +0.1 up. The atoms that count as magnetic here are half of the Ti."]}}